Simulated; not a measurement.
{"formula": "HgScNpO6", "space_group": "P312", "property": "relaxed structure and formation energy", "method": {"name": "r²SCAN", "program": "dft", "known_error": "On compounds of Pa to Cm in our tests, with or without rVV10, it missed over 50 measured formation enthalpies by 0.07 to 0.08 eV per atom and 147 volumes by 2.2% on average."}, "notes": ["A learned potential took the relaxation's first steps, and DFT finished it. No distortion of lower symmetry was looked for, except any that an order of spins or orbitals brings, so the crystal may be unstable against one.", "The values with spin–orbit coupling rest on a further run, with no atom moved. All the others leave it out. With Pa to Cm we haven't tested the coupling's effect on the formation energy against measurement, and it can differ much between functionals and between programs.", "The hull is built from a list of measured and predicted phases of these elements, in the same method. Most of those were relaxed by a learned potential and then loosely by DFT, which in a few left the potential's cell as it was.", "In our tests the cohesive energies of 22 transition metals missed by 0.4 eV per atom on average, and a compound carries its elements' errors in proportion.", "In our tests the cohesive energies of Th to Cm missed by up to 1 eV per atom.", "Our list of phases has no other structure of this formula, so none was compared.", "Neptunium has no stable isotope, so this crystal is radioactive.", "Where empty 5f levels set the gap, that in r²SCAN can be far narrower than a hybrid functional's, and we haven't tested it against measurement.", "With spin–orbit coupling a gap in r²SCAN is usually too narrow, so it needn't be nearer the real one than the gap without."], "structure": {"cell": {"a": 5.538, "c": 4.707}, "sites": [["Hg", "1a", 0, 0, 0], ["Sc", "1d", "1/3", "2/3", 0.5], ["Np", "1f", "2/3", "1/3", 0.5], ["O", "6l", 0.368, 0.0121, 0.7221]], "relaxed_in": "r²SCAN", "before_relaxation": {"source": "a calculated one from the Alexandria database", "space_group": "P312", "cell": {"a": 5.582, "c": 4.825}, "sites": [["Hg", "1a", 0, 0, 0], ["Sc", "1d", "1/3", "2/3", 0.5], ["Np", "1f", "2/3", "1/3", 0.5], ["O", "6l", 0.3692, 0.0124, 0.7192]]}}, "values": {"formation_energy_eV_per_atom": -2.401, "energy_above_hull_meV_per_atom": 104, "cohesive_energy_eV_per_atom": 5.28, "band_gap_eV": 1.1, "gap_is_direct": false, "least_direct_gap_eV": 1.22, "density_g_per_cm3": 7.68, "volume_Å3_per_atom": 13.89, "magnetic_order": "none", "formation_energy_with_spin_orbit_eV_per_atom": -2.44, "band_gap_with_spin_orbit_eV": 0.71, "least_direct_gap_with_spin_orbit_eV": 0.8, "dimensions_of_bonding": 3, "is_polar": false, "nearest_neighbours_Å": {"Np–O": 2.01, "Sc–O": 2.1, "Hg–O": 2.39}, "neighbours": {"Hg": "6 O at 2.39 Å [HgO₆ octahedron, angles 85 to 93°]", "Sc": "6 O at 2.10 Å [ScO₆ octahedron, angles 76 to 97°]", "Np": "6 O at 2.01 Å [NpO₆ octahedron, angles 80 to 95°]", "O": "1 Np at 2.01 Å, 1 Sc at 2.10 Å and 1 Hg at 2.39 Å"}, "shortest_distances_of_other_pairs_Å": {"Sc–Np": 3.2, "Hg–Sc": 3.97, "Hg–Np": 3.97}, "lowest_mixture_of_other_formulas": [{"formula": "Sc2NpO6", "space_group": "P4_2/mnm", "share_of_atoms": 0.5, "formation_energy_eV_per_atom": -3.502, "structure_is_from": "Alexandria"}, {"formula": "HgNpO4", "space_group": "Cmmm", "share_of_atoms": 0.333, "formation_energy_eV_per_atom": -2.122, "structure_is_from": "our own calculations"}, {"formula": "HgO", "space_group": "Pnma", "share_of_atoms": 0.111, "formation_energy_eV_per_atom": -0.403, "structure_is_from": "the Materials Project"}, {"formula": "O2", "space_group": "C2/m", "share_of_atoms": 0.056, "formation_energy_eV_per_atom": -0.028, "structure_is_from": "the Materials Project"}], "energy_above_that_mixture_meV_per_atom": 104}, "notes_on_the_results": {"notes": ["Through its 6 O, Hg shares corners with 6 Sc and 6 Np. Through its 6 O, Sc shares edges with 3 Np, and corners with 6 Hg. Through its 6 O, Np shares edges with 3 Sc, and corners with 6 Hg.", "The formation energy is relative to solid Hg, hcp Sc (ferromagnetic in r²SCAN, unlike the real metal; the moments lower that metal by about 40 meV per Sc atom), α-Np and O₂ molecules.", "No moments survive from a start with parallel spins.", "The band gap is indirect, from a point near k = (0.32, 0.32, 0.2) to A. The least direct gap lies at a point near k = (0.32, 0.32, 0.26). Here k is in the reciprocal axes of the conventional cell."]}, "run_times": {"relaxation_and_ground_state": ["The learned potential PET-OMat, first guess at the structure, which DFT may not use (9 atoms): 11 s on 4 vCPUs (AMD EPYC).", "r²SCAN single point, 4 runs (9 atoms): from 9 s (80 k-points) to 46 s (80 k-points, spin-polarised) on 4 vCPUs (Intel Xeon), summing to 96 s.", "r²SCAN relaxation (9 atoms, 80 k-points, 5 steps): 33 s on 4 vCPUs (Intel Xeon).", "r²SCAN single point with band energies, 3 runs (9 atoms, 80 k-points): from 11 s (bands at 22 k-points) to 25 s (bands at 83 k-points) on 4 vCPUs (Intel Xeon), summing to 53 s.", "r²SCAN+SOC single point with band energies (9 atoms, 80 k-points, bands at 11 k-points): 19 s on 4 vCPUs (AMD EPYC).", "r²SCAN+SOC single point with band energies (9 atoms, 80 k-points, with a search for the band edges over many further k-points): 66 s on 16 vCPUs (Intel Xeon).", "Together these used 32 vCPU-minutes."]}}